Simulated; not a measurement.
{"formula": "Sr3CaNi2W2O12", "space_group": "P1", "property": "electronic permittivity and Born charges", "method": {"name": "HSE06 perturbation theory, with the ions held, on the structure from r²SCAN+U (U = 2.4 eV on Ni and 3 eV on W), in its magnetic order", "program": "dft", "known_error": "In our tests of HSE06 on 15 magnetic insulators, beside four in which it gave no value or didn't finish, the electronic permittivity was typically 6% from the measured one, and no crystal's mean error was much over 10%, except in two compounds of Eu, whose values were 20 and 51% too high."}, "notes": ["The indices and the reflectance, at normal incidence, hold well below the gap and above the vibrations, and the polarisability is by Clausius and Mossotti's relation. A single permittivity is a mean over directions, and the single index and the reflectance follow from the mean electronic permittivity. The principal indices are listed lowest first, and the birefringence is their spread.", "Tensors have x along a and y in the plane of a and b, and a Born tensor is that of the atom at its site's listed position, with a row for each direction of the field. An element's sites are numbered in the structure's order.", "The structure's stability wasn't tested in HSE06.", "The values leave out spin–orbit coupling.", "The remaining notes are on the crystal's structure and ground state.", "In our tests on oxides of divalent Mn or Ni, the gap in r²SCAN with a U was mostly too narrow, by up to 1.8 eV.", "r²SCAN+U can choose the wrong magnetic order, or give one to a crystal that really has none."], "values": {"electronic_permittivity": 4.36, "refractive_index": 2.09, "principal_refractive_indices": [2.085, 2.086, 2.093], "birefringence": 0.008, "reflectance_below_the_gap": 0.124, "electronic_polarisability_Å3_per_formula_unit": 30.6, "electronic_permittivity_tensor": [[4.37, 0.01, 0.01], [0.01, 4.36, 0.01], [0.01, 0.01, 4.35]], "born_charges_e": [{"site": "Sr1", "mean": 2.56, "tensor": [[2.58, -0.1, 0.09], [-0.11, 2.53, -0.04], [-0.06, -0.06, 2.57]]}, {"site": "Sr2", "mean": 2.55, "tensor": [[2.57, -0.08, 0.06], [-0.09, 2.52, -0.05], [-0.05, -0.07, 2.56]]}, {"site": "Sr3", "mean": 2.56, "tensor": [[2.6, 0.14, 0.07], [0.15, 2.56, 0.01], [-0.07, 0.08, 2.53]]}, {"site": "Ca", "mean": 2.53, "tensor": [[2.56, 0.14, 0.11], [0.16, 2.52, 0.05], [-0.09, 0.16, 2.49]]}, {"site": "Ni1", "mean": 2.58, "tensor": [[2.59, 0.11, -0.15], [-0.11, 2.57, 0.03], [0.16, -0.02, 2.58]]}, {"site": "Ni2", "mean": 2.58, "tensor": [[2.59, -0.12, -0.17], [0.09, 2.57, 0.03], [0.11, -0.06, 2.58]]}, {"site": "W1", "mean": 7.42, "tensor": [[7.44, 0.13, 0.16], [-0.04, 7.39, -0.07], [-0.1, 0.03, 7.43]]}, {"site": "W2", "mean": 7.44, "tensor": [[7.46, -0.16, 0.19], [0.02, 7.42, 0.07], [-0.07, 0.1, 7.43]]}, {"site": "O1", "mean": -2.52, "tensor": [[-1.8, -0.01, 0.35], [0.04, -1.66, -0.01], [0.4, 0, -4.11]]}, {"site": "O2", "mean": -2.53, "tensor": [[-2.68, -1.21, -0.18], [-1.22, -3.18, -0.24], [-0.17, -0.18, -1.71]]}, {"site": "O3", "mean": -2.51, "tensor": [[-3.19, -1.19, -0.15], [-1.2, -2.64, -0.15], [-0.15, -0.06, -1.7]]}, {"site": "O4", "mean": -2.51, "tensor": [[-3.21, 1.09, -0.29], [1.22, -2.61, 0.26], [-0.25, 0.17, -1.71]]}, {"site": "O5", "mean": -2.53, "tensor": [[-2.59, 1.23, -0.3], [1.16, -3.28, 0.35], [-0.21, 0.25, -1.7]]}, {"site": "O6", "mean": -2.52, "tensor": [[-1.8, 0, 0.34], [-0.04, -1.68, -0.15], [0.41, -0.16, -4.1]]}, {"site": "O7", "mean": -2.51, "tensor": [[-1.77, 0.02, 0.31], [-0.03, -1.65, -0.18], [0.39, -0.32, -4.13]]}, {"site": "O8", "mean": -2.53, "tensor": [[-2.65, 1.21, -0.23], [1.17, -3.2, 0.32], [-0.2, 0.27, -1.75]]}, {"site": "O9", "mean": -2.52, "tensor": [[-3.15, 1.16, -0.26], [1.22, -2.67, 0.22], [-0.26, 0.16, -1.74]]}, {"site": "O10", "mean": -2.51, "tensor": [[-3.21, -1.15, -0.17], [-1.25, -2.62, -0.18], [-0.16, -0.09, -1.69]]}, {"site": "O11", "mean": -2.52, "tensor": [[-2.59, -1.22, -0.2], [-1.2, -3.25, -0.26], [-0.18, -0.19, -1.71]]}, {"site": "O12", "mean": -2.51, "tensor": [[-1.78, 0.02, 0.4], [0.07, -1.64, 0], [0.56, 0, -4.09]]}]}, "structure": {"cell": {"a": 5.553, "b": 5.56, "c": 7.855, "alpha": 90.08, "beta": 90.03, "gamma": 90}, "sites": [["Sr", "1a", 0, 0, 0], ["Sr", "1a", 0.009, 0.0439, 0.5013], ["Sr", "1a", 0.5072, 0.5047, 0.0009], ["Ca", "1a", 0.5015, 0.5581, 0.4992], ["Ni", "1a", 0.0055, 0.5227, 0.7491], ["Ni", "1a", 0.5053, 0.0252, 0.2519], ["W", "1a", 0.0039, 0.523, 0.2538], ["W", "1a", 0.5072, 0.0241, 0.748], ["O", "1a", 0.0574, 0.5174, 0.0118], ["O", "1a", 0.2194, 0.7913, 0.2767], ["O", "1a", 0.2373, 0.81, 0.7276], ["O", "1a", 0.2786, 0.3185, 0.2933], ["O", "1a", 0.3039, 0.2991, 0.7086], ["O", "1a", 0.4516, 0.0422, 0.9896], ["O", "1a", 0.5579, 0.9927, 0.5085], ["O", "1a", 0.7178, 0.7543, 0.7816], ["O", "1a", 0.7388, 0.7382, 0.2201], ["O", "1a", 0.7782, 0.233, 0.7716], ["O", "1a", 0.7967, 0.2511, 0.2277], ["O", "1a", 0.9328, 0.5263, 0.4924]], "relaxed_in": "r²SCAN+U (U = 2.4 eV on Ni and 3 eV on W)", "starting_structure": "a calculated one from the Materials Project"}, "ground_state": {"method": "r²SCAN+U", "program": "dft", "energy_above_hull_meV_per_atom": 10, "magnetic_order": "antiferromagnetic"}, "run_times": {"this_property": ["HSE06 single point (40 atoms, 8 k-points, spin-polarised): 4.2 min on 16 vCPUs (Intel Xeon).", "HSE06 DFPT permittivity and Born charges with their ground state (40 atoms, 8 k-points, further k-points of its own for the field's response, spin-polarised): 31 min on 32 vCPUs (Intel Xeon).", "Together these used 18 vCPU-hours."]}}